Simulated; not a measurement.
{"formula": "CaBi2O4", "space_group": "C2/m", "property": "self-trapping of a carrier as a small polaron", "of": {"carrier": "electron"}, "method": {"name": "r²SCAN supercell at one k-point, searched from several distortions in PBEsol, with the carrier's self-interaction avoided by taking its energy from an orbital of the distorted, neutral cell and its forces from a run with a twentieth of it", "program": "VASP 6.6.1, with our DFT code for the permittivities", "known_error": "In 34 cases in oxides and halides, of which only three were free holes, it agreed with measurement on whether a carrier traps itself."}, "notes": ["A starting distortion around a single atom was calculated for Bi, and for no other element.", "The values leave out spin–orbit coupling."], "structure": {"cell": {"a": 11.241, "b": 3.519, "c": 6.653, "beta": 112.82}, "sites": [["Ca", "2a", 0, 0, 0], ["Bi", "4i", 0.2131, 0, 0.7294], ["O", "4i", 0.1831, 0, 0.3236], ["O", "4i", 0.368, 0, 0.0434]], "relaxed_in": "r²SCAN", "starting_structure": "a calculated one from the Alexandria database"}, "values": {"trapping_energy_eV": 0.0}, "ground_state": {"method": "r²SCAN", "program": "our DFT code", "energy_above_hull_meV_per_atom": 27, "magnetic_order": "none"}, "notes_on_the_results": {"notes": ["The supercell has 56 atoms, and its images lie 9.7 Å apart. In that cell, at one mean-value k-point, away from Γ, VASP relaxed three starting distortions with PBEsol, in which none bound the electron, and then the likeliest of them with r²SCAN. In r²SCAN, at that k-point, the undistorted cell's lowest empty orbital is 61% on Bi and 34% on O, counting only what lies within spheres about the atoms, which would miss much of it if it is s-like.", "No self-trapped electron was found. From the likeliest starting structure it spread too far to count as localised in both functionals, even when the forces that it exerts on the atoms were artificially increased. So the trapping energy is given as 0. A large polaron, wider than the cell, isn't ruled out.", "The remaining notes are on the crystal's structure and ground state.", "The crystal lies 27 meV per atom above another structure of this formula, one from the Materials Project in space group C2/c.", "Without spin–orbit coupling, a wide gap in r²SCAN of an oxide of Bi is typically within about 10% of the measured edge of absorption."]}, "run_times": {"this_property": ["Our DFT code, r²SCAN single point (7 atoms, 80 k-points): 6 s on 4 vCPUs (AMD EPYC).", "Our DFT code, r²SCAN DFPT Γ-point phonons, permittivity and Born charges with their ground state (7 atoms, 120 k-points, further k-points of its own for the field's response): 20 s on 16 vCPUs (AMD EPYC).", "pydefect, finite-size charge corrections: 3 s on 4 vCPUs (Intel Xeon)."]}}